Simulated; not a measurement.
{"formula": "Cs2ThBr2Cl4", "space_group": "C2/m", "property": "effective masses", "method": {"name": "r²SCAN+rVV10 without spin–orbit coupling or phonons, as the bare bands' conductivity masses, averaged over each edge's carriers at 300 K", "program": "The DFT code and BoltzTraP2 26.3.1"}, "notes": ["A carrier's mass is the harmonic mean over directions.", "The distance to the next band is the least at one k-point, among the states within 0.1 eV of the edge.", "A density-of-states mass gives the effective density of states at 300 K, and can lie under the conductivity mass where a band isn't parabolic.", "Values are capped at 50 mₑ. A heavier mass is only rough, and the interpolation's noise can make it far too light.", "In reality an actinide's 5f bands are much changed by spin–orbit coupling and by correlation, which are left out, so the figures for any edge that is made of them are only a rough guide.", "Coordinates of k are in the reciprocal axes of the conventional cell.", "The remaining notes are on the crystal's structure and ground state.", "The gap of a halide in r²SCAN+rVV10 is typically 25 to 35% too narrow, by our tests."], "caution": "Some of these results are doubtful; see the notes after them.", "structure": {"cell": {"a": 13.421, "b": 7.588, "c": 6.084, "beta": 91.28}, "sites": [["Cs", "4i", 0.3398, 0, 0.2623], ["Th", "2a", 0, 0, 0], ["Br", "4i", 0.1775, 0, 0.7525], ["Cl", "8j", 0.0816, 0.2567, 0.2462]], "relaxed_in": "r²SCAN+rVV10", "starting_structure": "a calculated one from the Alexandria database"}, "values": {"electron_mass_mₑ": "over 50", "electron_masses_by_direction_mₑ": {"along c": 27, "along a": "over 50", "along b": "over 50"}, "electron_density_of_states_mass_mₑ": 18, "effective_density_of_conduction_states_at_300_K_per_cm3": 2e+21, "conduction_bottom_at": "zone-boundary point k = (0, 0, 0.5)", "distance_to_the_next_conduction_band_eV": 0.09, "hole_mass_mₑ": 4.5, "hole_masses_by_direction_mₑ": {"at 3° from c": 3.7, "at 3° from the normal to the bc plane": 4.0, "along b": 7.1}, "hole_density_of_states_mass_mₑ": 9.8, "effective_density_of_valence_states_at_300_K_per_cm3": 7.7e+20, "valence_top_at": "near k = (0.41, 0.37, −0.31)", "distance_to_the_next_valence_band_eV": 0.0}, "ground_state": {"method": "r²SCAN+rVV10", "program": "dft", "energy_above_hull_meV_per_atom": 11, "magnetic_order": "none"}, "notes_on_the_results": {"notes": ["Electrons, whose edge lies at the zone-boundary point k = (0, 0, 0.5): 27.2 mₑ along c, 110 along a and 140 along b, with a harmonic mean of 57. Their density-of-states mass, with all bands and valleys, is 18.5 mₑ. At the edge's own wavevector, the next band lies 0.22 eV higher. Among the states within 0.1 eV of the edge, that vertical distance falls to about 0.09 eV.", "HSE06 puts the conduction bottom at Γ, so the electrons' masses may differ from these.", "HSE06 puts the valence top at Γ, so the holes' masses may differ from these.", "With spin–orbit coupling the valence top is at Γ, so the holes' masses may differ from these."], "on_the_method": {"known_error": "We have no test on bands as narrow as its electrons' and holes', whose masses depend strongly on the functional, and whose real carriers often hop as small polarons."}}, "run_times": {"this_property": ["r²SCAN+rVV10 single point with band energies, 5 runs (9 atoms, 30 k-points): from 6 s (bands at 48 k-points) to 25 s (bands at 320 k-points) on 16 vCPUs, summing to 62 s.", "r²SCAN+rVV10 single point with band energies, 2 runs (9 atoms, 30 k-points): 8 s (bands at 1 k-point) and 11 s (bands at 14 k-points) on 4 vCPUs (Intel Xeon).", "BoltzTraP2, band interpolation and Boltzmann transport (9 atoms, 14 bands, 582 irreducible k-points): 28 s on 4 vCPUs (AMD EPYC).", "Together these used 20 vCPU-minutes."]}}